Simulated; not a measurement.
{"stack": "SiO₂ on Si₃N₄", "model": "The clean cell has 264 atoms and is 11.3 × 11.3 Å in the plane. It repeats 14 Å of amorphous Si₃N₄ and 12 Å of amorphous SiO₂, with no vacuum. The two glasses are one small, fully bonded network, of about 2.8 g/cm³ in the nitride and 2.3 in the oxide. 7% of the nitride's atoms are H, which its band edges and permittivity leave out. The cell is one of 48 networks that were annealed by switching bonds under a model of springs, with 11 H atoms on chosen sorts of site. The learned potential PET-MAD relaxed the lowest, and r²SCAN chose among eight for a low energy, a clean gap and a usual density. The cell was aged until 47 anneals and pushes with PET-MAD proposed nothing that r²SCAN put 0.01 eV lower. r²SCAN then relaxed its atoms and its period. A real interface has many local structures, and this is only one.", "method": "Plane-wave PAW DFT, with waves that fade out about a cutoff of 510 eV and end at 561, the one k-point (¼, ¼, ¼) and 0.01 eV of Gaussian smearing. The meta-GGA r²SCAN and the screened hybrid HSE06 each relaxed all the atoms, at a fixed lattice. A layer's band edges are calculated apart, in the same functional on a k-mesh, and lined up by the potential at its inner atoms. They are the bulk material's, and lack a thin layer's confinement, though a monolayer's are those of the lone sheet. A crystal's have r²SCAN's shift from spin–orbit coupling, which nothing else has, and a glass's lie in the tails of its bands. The edges of amorphous Si₃N₄ are the mean highest filled and lowest empty levels of 6 bulk cells of about 110 atoms, less any on an atom that lacks a bond. They lie in its bands' tails, lack spin–orbit coupling, and in HSE06 scatter by 0.19 and 0.12 eV. Learned potentials quenched those cells, which were picked from more for a low energy and a wide gap, and DFT relaxed them. The edges of amorphous SiO₂ are the mean highest filled and lowest empty levels of 6 bulk cells of about 110 atoms, less any on an atom that lacks a bond. They lie in its bands' tails, lack spin–orbit coupling, and in HSE06 scatter by 0.03 and 0.02 eV. Learned potentials quenched those cells, which were picked from more for a low energy and a wide gap, and DFT relaxed them.", "known_errors": "Against 36 measured valence offsets at insulators, HSE06 was 0.73 eV off on average (36% of their size), mostly too low. That missed our marks, but beat predicting no change between like cases. Against 21 measured barriers for electrons, counted from either edge of the channel, HSE06 was 0.62 eV off on average (19% of their size). That missed our marks, but beat predicting no change between like cases. Laboratories differ by over 1 eV on several of these pairs, and many samples have an interlayer that these stacks lack. This stack's HSE06 barrier for holes from amorphous Si₃N₄ into amorphous SiO₂, as a mean over its interfaces, is 0.28 eV (11%) under one laboratory's measurement. At the nitride's K centre (a dangling bond on Si with three N behind it), HSE06 had the neutral's spin on that Si, as measured, at 6 of 6 sites, and the measured negative U at 2 of 6 sites (with no value at 1). The mean of its two levels was 1.22 eV too low (27% of the gap). This is no independent check. So small an interface with a glass has a dipole of its own: over the unstrained models of SiO₂ on Si(001), HSE06's barrier for holes runs from 3.4 to 4.1 eV, a range of 18%.", "band_offsets": [{"at": "interface 1, Si₃N₄ under SiO₂", "from": "amorphous Si₃N₄", "into": "amorphous SiO₂", "barrier for holes, eV": {"HSE06": 2.42, "HISS": 2.64, "TASK": 2.35, "r²SCAN": 2.19}, "barrier for electrons, eV": {"HSE06": 0.61, "HISS": 0.63, "TASK": 1.64, "r²SCAN": 0.62}}, {"at": "interface 2, Si₃N₄ under SiO₂", "from": "amorphous Si₃N₄", "into": "amorphous SiO₂", "barrier for holes, eV": {"HSE06": 2.33, "HISS": 2.54, "TASK": 2.29, "r²SCAN": 2.1}, "barrier for electrons, eV": {"HSE06": 0.7, "HISS": 0.73, "TASK": 1.7, "r²SCAN": 0.71}}], "layers": [{"material": "amorphous Si₃N₄", "heights_angstrom": [0.0, 13.8], "bulk_gap_eV": {"HSE06": 4.44, "HISS": 5.27, "TASK": 4.51, "r²SCAN": 3.55}, "HSE06's slope of an electron's energy along z, eV/nm, by a fit that is drawn towards zero where the sites scatter": 0.02}, {"material": "amorphous SiO₂", "heights_angstrom": [13.8, 25.4], "bulk_gap_eV": {"HSE06": 7.47, "HISS": 8.54, "TASK": 8.5, "r²SCAN": 6.36}, "HSE06's slope of an electron's energy along z, eV/nm, by a fit that is drawn towards zero where the sites scatter": 0.06}], "this_cell's_own_gap_at_its_k_point_eV": {"HSE06": 4.7, "HISS": 5.5, "TASK": 4.83, "r²SCAN": 3.71}, "structure_in_HSE06": {"lattice_angstrom": [[11.3, 0.0, 0.0], [0.0, 11.3, 0.0], [0.029, 0.051, 25.406]], "symbols": ["N", "N", "N", "N", "N", "N", "N", "N", "N", "N", "N", "N", "N", "N", "N", "N", "N", "N", "N", "N", "N", "N", "N", "N", "N", "N", "N", "N", "N", "N", "N", "N", "N", "N", "N", "N", "N", "N", "N", "N", "N", "N", "N", "N", "N", "N", "N", "N", "N", "N", "N", "N", "N", "N", "N", "N", "N", "N", "N", "N", "N", "N", "N", "N", "N", "N", "N", "N", "N", "N", "N", "N", "N", "N", "H", "N", "H", "N", "H", "N", "H", "N", "H", "N", "H", "N", "H", "N", "H", "Si", "H", "Si", "H", "Si", "H", "Si", "Si", "Si", "Si", "Si", "Si", "Si", "Si", "Si", "Si", "Si", "Si", "Si", "Si", "Si", "Si", "Si", "Si", "Si", "Si", "Si", "Si", "Si", "Si", "Si", "Si", "Si", "Si", "Si", "Si", "Si", "Si", "Si", "Si", "Si", "Si", "Si", "Si", "Si", "Si", "Si", "Si", "Si", "Si", "Si", "Si", "Si", "Si", "Si", "Si", "Si", "Si", "Si", "Si", "Si", "Si", "Si", "Si", "Si", "Si", "Si", "Si", "Si", "Si", "Si", "Si", "Si", "Si", "Si", "Si", "Si", "Si", "Si", "Si", "Si", "Si", "Si", "Si", "Si", "Si", "Si", "Si", "Si", "Si", "Si", "Si", "Si", "Si", "Si", "Si", "Si", "Si", "Si", "Si", "O", "O", "O", "O", "O", "O", "O", "O", "O", "O", "O", "O", "O", "O", "O", "O", "O", "O", "O", "O", "O", "O", "O", "O", "O", "O", "O", "O", "O", "O", "O", "O", "O", "O", "O", "O", "O", "O", "O", "O", "O", "O", "O", "O", "O", "O", "O", "O", "O", "O", "O", "O", "O", "O", "O", "O", "O", "O", "O", "O", "O", "O", "O", "O", "O", "O", "O", "O", "O", "O", "O", "O", "O", "O", "O"], "positions_angstrom": [[8.43, 5.56, 5.11], [10.75, 9.28, 7.95], [9.26, 0.88, 1.83], [7.0, 6.55, 7.39], [3.27, 3.08, 8.88], [2.38, 10.19, 3.51], [4.21, 10.84, 8.7], [6.63, 7.97, 1.83], [5.2, 10.06, 2.8], [1.71, 4.83, 10.16], [2.28, 5.17, 7.37], [6.27, 1.04, 1.63], [1.96, 1.14, 4.9], [4.31, 1.27, 3.63], [3.67, 3.47, 11.71], [3.07, 10.14, 6.24], [5.09, 3.52, 1.73], [4.19, 8.37, 0.81], [0.59, 3.15, 8.27], [1.79, 6.48, 0.35], [6.06, 3.54, 7.65], [9.15, 7.11, 2.9], [2.41, 0.99, 10.66], [1.47, 7.55, 3.08], [6.47, 10.65, 10.29], [6.82, 7.38, 4.58], [0.59, 6.95, 8.94], [10.91, 8.68, 10.89], [10.72, 7.87, 0.44], [3.17, 7.69, 8.32], [6.79, 0.87, 7.91], [6.09, 11.06, 13.02], [11.17, 6.25, 11.84], [4.86, 9.54, 14.89], [8.87, 11.16, 9.18], [6.08, 7.74, -1.01], [8.3, 3.1, 1.3], [9.49, 3.85, 3.74], [1.63, 0.21, 8.14], [1.86, 7.69, 6.21], [2.72, 4.97, 2.34], [8.71, 10.76, 12.22], [4.87, 5.66, 6.02], [1.69, 9.55, 9.86], [7.57, 9.44, 14.64], [3.78, 11.15, 1.09], [1.68, 9.27, 0.88], [2.41, 5.67, 4.73], [5.09, 1.86, 9.7], [9.26, 7.78, 5.84], [7.11, 5.29, 2.43], [4.18, 1.53, 6.68], [0.32, 10.41, 5.67], [11.16, 6.0, 4.65], [8.93, 2.71, 8.5], [7.08, 2.55, 3.42], [11.2, 5.51, 2.01], [3.43, 3.52, 4.99], [8.44, 1.57, 10.97], [8.92, 10.68, 6.27], [0.95, 10.67, 12.27], [11.09, 1.26, 9.97], [10.73, 0.85, 7.32], [5.62, 8.14, 9.46], [5.06, 8.27, 6.55], [0.87, 3.43, 3.74], [4.48, 9.17, 11.91], [3.87, 6.49, 11.03], [4.66, 7.05, 13.75], [7.69, 9.16, 7.73], [0.68, 0.89, 2.22], [2.04, 8.01, 12.39], [10.79, 1.59, 12.59], [8.06, 2.71, 5.96], [7.42, 2.46, 5.2], [10.46, 1.28, 4.45], [9.73, 1.88, 4.1], [4.91, 5.54, 8.85], [5.28, 4.98, 9.6], [10.98, 9.78, 2.86], [10.27, 9.06, 2.94], [9.61, 8.16, 13.32], [10.18, 8.98, 13.52], [10.17, 4.31, 6.66], [10.84, 5.01, 6.37], [4.4, 7.49, 3.69], [3.62, 6.89, 3.47], [10.22, 4.86, 9.59], [9.38, 4.83, 10.14], [4.28, 11.13, 6.97], [5.55, 10.66, 6.42], [9.63, 2.26, 0.7], [9.51, 1.78, -0.67], [9.98, 7.54, 11.76], [8.8, 7.04, 11.04], [4.68, 2.54, 8.08], [10.62, 11.13, 1.89], [0.71, 1.69, 3.83], [9.65, 6.72, 4.53], [1.7, 0.9, 17.37], [1.18, 2.08, 26.47], [1.71, 10.74, 13.79], [9.41, 1.45, 9.58], [4.84, 5.61, 21.08], [5.79, 5.27, 7.43], [5.87, 9.14, 10.84], [3.22, 9.73, 0.31], [4.62, 10.24, 13.31], [1.16, 6.62, 12.93], [8.41, 7.94, 14.51], [0.24, 8.6, 9.3], [3.48, 3.84, 1.33], [9.08, 1.17, 12.48], [4.52, 7.92, 15.24], [0.35, 10.64, 7.38], [0.74, 4.97, 20.49], [8.03, 3.9, 2.81], [1.83, 6.79, 7.74], [6.13, 4.8, 1.08], [3.77, 7.63, 12.31], [5.24, 7.2, 5.16], [0.12, 1.88, 14.13], [5.51, 10.91, 1.29], [6.87, 8.63, 0.24], [7.44, 9.94, 12.99], [7.98, 1.79, 18.55], [3.56, 2.29, 10.41], [1.18, 9.21, 11.46], [10.28, 0.31, 5.78], [8.33, 5.36, 24.43], [9.29, 9.08, 6.89], [10.01, 6.62, 1.41], [2.51, 7.47, 20.48], [3.35, 8.52, 6.8], [1.54, 8.02, 15.45], [1.89, 10.72, 5.1], [1.41, 2.95, 23.68], [10.25, 1.98, 16.79], [0.53, 1.49, 8.41], [1.3, 9.2, 2.58], [2.18, 9.2, 22.97], [1.96, 4.06, 8.63], [3.76, 11.02, 2.89], [8.05, 11.18, 10.67], [9.98, 8.84, 19.54], [6.29, 10.19, 15.62], [5.03, 8.42, 2.38], [6.51, 1.14, 13.94], [9.96, 9.27, 25.09], [7.47, 2.49, 7.55], [0.25, 5.74, 10.2], [9.03, 4.02, 5.46], [2.54, 5.51, 24.59], [5.84, 10.77, 18.61], [0.21, 4.67, 17.39], [10.25, 3.79, 8.25], [7.39, 6.93, 2.95], [10.98, 4.62, 3.46], [6.34, 5.97, 16.71], [3.14, 3.24, 21.51], [2.93, 5.02, 11.35], [7.37, 9.84, 20.85], [6.32, 8.13, 7.85], [3.84, 1.64, 19.14], [1.34, 6.92, 4.73], [9.3, 6.79, 17.23], [5.81, 3.91, 18.74], [7.78, 6.85, 5.92], [4.53, 3.53, 13.25], [8.97, 0.99, 21.24], [5.52, 2.16, 2.73], [7.78, 1.6, 2.08], [2.59, 10.97, 9.43], [5.66, 0.37, 9.23], [4.3, 7.01, 9.44], [6.01, 5.96, 13.91], [1.52, 6.14, 1.97], [3.31, 4.99, 5.96], [1.04, 7.94, -0.02], [4.68, 7.12, -0.27], [2.24, 3.29, 15.42], [2.38, 4.24, 3.85], [6.81, 7.4, 22.88], [1.22, 9.25, 18.1], [7.98, 10.89, 7.74], [3.52, 1.86, 5.1], [10.04, 3.55, 22.45], [0.65, 0.85, 11.37], [10.84, 9.95, 22.14], [1.54, 4.37, 16.45], [5.79, 6.53, 21.98], [3.35, 4.24, 25.19], [2.27, 1.57, 18.73], [2.42, 1.88, 16.25], [1.84, 3.81, 20.72], [7.05, 8.74, 11.91], [3.84, 6.57, 20.21], [6.92, 4.77, 25.02], [6.2, 5.16, 15.32], [0.09, 0.97, 17.27], [8.57, 9.57, 19.78], [1.11, 10.26, 22.37], [11.29, 2.69, 23.0], [4.0, 4.54, 21.96], [3.21, 9.83, 24.07], [10.61, 8.74, 21.05], [8.04, 1.64, 13.66], [2.58, 2.6, 27.09], [7.46, 6.75, 13.89], [5.41, 2.24, 13.58], [6.16, 9.97, 17.23], [3.06, 7.63, 15.82], [5.6, 4.74, 12.93], [10.51, 5.8, 16.83], [9.32, 4.33, 23.68], [8.09, 6.49, 23.28], [1.97, 10.58, 17.49], [10.66, 4.54, 21.28], [4.69, 2.8, 18.39], [1.52, 9.43, 14.67], [8.44, 8.89, 25.36], [9.66, 7.51, 18.65], [2.66, 2.47, 22.82], [8.97, 2.4, 22.03], [9.05, 1.5, 19.71], [6.85, 0.7, 18.71], [5.64, 7.4, 16.32], [1.27, 8.15, 23.8], [0.84, 6.89, 14.51], [2.1, 8.4, 19.19], [1.45, 4.62, 23.75], [10.58, 3.37, 17.51], [11.1, 9.69, 18.73], [7.67, 11.32, 21.49], [1.18, 3.09, 14.2], [5.75, 4.63, 20.17], [10.13, 9.46, 23.5], [3.67, 6.55, 24.02], [6.04, 9.84, 19.93], [1.31, 6.44, 20.91], [10.24, 0.06, 21.61], [7.83, 6.1, 17.33], [7.27, 8.71, 22.01], [3.92, 2.1, 20.68], [5.48, 5.13, 17.74], [10.25, 2.14, 15.19], [2.87, 8.45, 21.72], [3.6, 3.73, 14.61], [8.76, 1.55, 17.17], [9.04, 5.95, 25.77], [9.11, 7.76, 15.96], [0.83, 8.24, 16.88], [4.39, 0.16, 18.76], [6.4, 0.53, 15.46], [3.27, 11.12, 13.51], [6.33, 10.2, 25.55], [0.59, 5.08, 18.89], [10.52, 10.64, 25.73], [7.28, 3.25, 18.59], [11.11, 3.01, 26.36], [5.03, 5.97, 26.2], [0.94, 0.57, 14.61], [1.5, 1.9, 24.91], [2.24, 5.42, 12.77]]}, "run_times": ["r²SCAN relaxation (264 atoms): 37 s on 16 vCPUs (AMD EPYC).", "r²SCAN single point with a search for lower states in the DFT code (264 atoms): 89 s on 16 vCPUs (AMD EPYC).", "HSE06 relaxation (264 atoms): 22 s on one H200.", "HSE06 single point with a search for lower states in the DFT code (264 atoms): 29 s on one H200.", "HISS single point with a search for lower states in the DFT code (264 atoms): 62 s on one H200.", "TASK single point with a search for lower states in the DFT code (264 atoms): 92 s on 16 vCPUs (AMD EPYC)."]}